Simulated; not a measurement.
{"formula": "YbAgBi", "space_group": "P6_3mc", "property": "Seebeck coefficient against doping and temperature", "of": {"carriers": "holes"}, "method": {"name": "Boltzmann equation at a constant relaxation time, on HSE06's bands with spin–orbit coupling, as our own script fitted them to its levels and r²SCAN's", "program": "The DFT code and BoltzTraP2 26.3.1", "known_error": "In our tests on five undoped semimetals at 300 K, it had the wrong sign in two, and missed the measured coefficients by 8 to 79 μV/K, while it gave another, Fe₂VAl, a false gap of about 1 eV. In later tests with the DFT code on ScAs and WSi₂, whose bands overlap by over 1 eV, it had the right signs, and missed their small coefficients by up to 7 μV/K. Our only test on a doped crystal whose bands overlap by over 0.1 eV in r²SCAN was Cu₃SbSe₄, which is really a semiconductor, and there it missed measured coefficients by up to 370 μV/K."}, "notes": ["BoltzTraP2 interpolated the bands from 639 k-points that symmetry leaves distinct, and misses further points near the edges by about 3 meV.", "Each mass is that of one parabolic band with as many holes and the same conductivity or Seebeck coefficient. Those are of the holes alone, and count the undoped crystal's own among them.", "The values without an axis are for grains of all orientations side by side.", "While one sign of carrier conducts, the coefficient depends on how the relaxation time changes with energy, and not on its length. The second set of values has scattering in proportion to the density of states, which in doped crystals missed measurements by more, nearly always falling short, and sometimes had the wrong sign. Among undoped semimetals it had the measured sign in CoSi, NbP, NbAs, TaAs and ScAs, but on r²SCAN's bands not in Fe₂VAl.", "Doping only moves the Fermi level in the static crystal's bands, which is crude at 10²¹ per cm³. Phonon drag and polarons are left out, and whether the crystal can be so doped or so heated isn't calculated.", "The remaining notes are on the crystal's structure and ground state.", "r²SCAN binds trivalent Yb too weakly, by about 0.6 eV for each Yb atom beyond its usual error, and divalent YbCl₂ by 0.4, in our tests against measurement."], "caution": "Some of these results are doubtful; see the notes after them.", "values": {"seebeck_coefficient_microvolt_per_K": null}, "structure": {"cell": {"a": 4.817, "c": 7.593}, "sites": [["Yb", "2a", 0, 0, 0], ["Ag", "2b", "1/3", "2/3", 0.1827], ["Bi", "2b", "1/3", "2/3", 0.7793]], "relaxed_in": "r²SCAN+rVV10", "starting_structure": "a calculated one from the Materials Project"}, "ground_state": {"method": "r²SCAN+rVV10", "program": "dft", "energy_above_hull_meV_per_atom": 16, "magnetic_order": "none"}, "notes_on_the_results": {"notes": ["The fit to HSE06's levels misses by more than our check allows. So the figures are only a guide, and aren't counted as this crystal's values.", "The bands are r²SCAN's, corrected by a fit to HSE06's own levels at 62 k-points. Near the edges the fit misses a point that is left out of it by about 37 meV, on average.", "The bands have an overlap of 0.69 eV, against an overlap of 0.45 eV in r²SCAN with spin–orbit coupling. A narrow gap or an overlap can change much with the method, and these results with it. HSE06 places f bands only roughly, so these results would be unreliable if the narrow f bands of Yb lay near a band edge, which this calculation doesn't tell.", "Within 0.3 eV of their top, the valence bands have maxima at a point near k = (0.02, 0.02, 0) (4 valleys, in one spin–orbit branch). Here k is in the reciprocal axes of the conventional cell. Near the valence band's top the fit misses one of HSE06's own levels by 88 meV, so a valley there may be only the fit's, and the holes' masses and coefficients may be well off. Near the conduction band's bottom the fit misses one of HSE06's own levels by 29 meV. Valleys with a barrier of under 15 meV between them count as one. Where the coupling parts the spins, a valley that is named for a point may lie beside it.", "If the real crystal has a gap, even HSE06 may leave it too narrow or closed, since the structure was relaxed without one, which can move the bonds that set it.", "The undoped crystal's own electrons and holes change the coefficient by 10 μV/K or more up to 10²⁰ per cm³ at 300 K, up to 10²⁰ at 600 K and up to 10²⁰ at 900 K, and the second set's often at heavier doping and lower temperature too. Those values, of which some even have their sign reversed, hang on the overlap, and on giving electrons and holes the same relaxation time.", "The undoped values hang on the overlap, and the coefficient above all on the assumption that electrons and holes have the same relaxation time. At 300, 600 and 900 K the two sets disagree even in its sign, so the bands alone don't settle it.", "A null Seebeck coefficient at one doping is where the Fermi level would lie over 0.5 eV beyond the overlap, which wasn't calculated.", "The highest power factor is sought among the dopings of 10¹⁷ to 10²¹ per cm³ that give the coefficient the carriers' own sign, and leave the Fermi level within 0.5 eV of the overlap. At 300, 600 and 900 K its coefficient is under 100 μV/K in size, so the carriers' own conduction of heat would leave a poor thermoelectric.", "The remaining notes are on the crystal's structure and ground state.", "Learned potentials relaxed some other structures of this formula and put them higher, and DFT didn't calculate them, so one may still be lower.", "r²SCAN puts ytterbium's filled 4f states too high, which often closes a gap. In that functional the crystal's electrons nearly fill whole bands, so the real one may well be a semiconductor.", "Spin–orbit coupling takes the ground state's density of states at the Fermi level from 0.18 to 1.06 per eV per atom. So large a change may come from a sharp peak, and is then unreliable."]}, "run_times": {"this_property": ["r²SCAN single point, 2 runs (6 atoms): 6 s (75 k-points) and 17 s (700 k-points) on 4 vCPUs (AMD EPYC).", "r²SCAN single point with band energies, 2 runs (6 atoms, 384 k-points): 10 s (bands at 18 k-points) and 27 s (bands at 138 k-points) on 4 vCPUs (AMD EPYC).", "r²SCAN single point with band energies (6 atoms, 384 k-points, bands at 396 k-points): 16 s on 16 vCPUs (AMD EPYC).", "r²SCAN+SOC single point with band energies, 12 runs (6 atoms, 486 k-points): from 17 s (bands at 8 k-points) to 43 s (bands at 123 k-points) on 16 vCPUs (AMD EPYC), summing to 5.3 min.", "Gaussian-process model of a hybrid's correction to the bands, 5 runs: 2 to 5 s each on 4 vCPUs (AMD EPYC), summing to 16 s.", "HSE06+SOC single point with band energies, 5 runs (6 atoms, 48 k-points, light settings): from 5.3 min (bands at 9 k-points) to 7.7 min (bands at 12 k-points) on 16 vCPUs (AMD EPYC), summing to 32 min.", "BoltzTraP2, band interpolation and Boltzmann transport (6 atoms, 26 bands, 639 irreducible k-points): 37 s on 4 vCPUs (AMD EPYC).", "BoltzTraP2, band interpolation and search for valleys (6 atoms, 26 bands, 639 irreducible k-points): 22 s on 4 vCPUs (AMD EPYC).", "Together these used 10 vCPU-hours."]}}